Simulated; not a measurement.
{"formula": "V2Ni5Ir2", "space_group": "P-1", "property": "Bader charges", "method": {"name": "r²SCAN, with Bader's analysis of the density", "program": "our DFT code", "known_error": "In our tests on over 100 crystals, our DFT code's and VASP's mean charges of an element differed by 0.01 e in the median, and by about 0.3 e at most, in perchlorates, where our DFT code's match a calculation with all the electrons."}, "notes": ["Sites are numbered by element in the order of the structure's list, and are given only where an element's atoms differ by 0.05 e or more.", "A Bader charge is not an oxidation state: in a salt it's usually smaller, and in an alloy it also counts how the atoms share the space.", "Our own script averages the atoms' charges, and gives any maximum of the density on a bond between two like atoms of a non-metal or metalloid to those atoms.", "Electrons between the atoms, as in an electride, count as an atom's unless the density has a maximum there.", "The values leave out spin–orbit coupling."], "values": {"mean_charges_e": {"V": 1.19, "Ni": -0.14, "Ir": -0.84}, "charges_of_unlike_sites_e": {"Ni1": -0.25, "Ni2": -0.1, "Ni3": -0.13}, "mean_basin_volumes_Å3": {"V": 9.2, "Ni": 11.1, "Ir": 16.7}}, "structure": {"cell": {"a": 4.437, "b": 4.445, "c": 5.693, "alpha": 75.53, "beta": 83.08, "gamma": 81.12}, "sites": [["V", "2i", 0.1212, 0.5628, 0.7595], ["Ni", "1a", 0, 0, 0], ["Ni", "2i", 0.2277, 0.1029, 0.5565], ["Ni", "2i", 0.4327, 0.2175, 0.1098], ["Ir", "2i", 0.3189, 0.6709, 0.3223]], "relaxed_in": "r²SCAN", "starting_structure": "a calculated one from the Alexandria database"}, "ground_state": {"method": "r²SCAN", "program": "our DFT code", "energy_above_hull_meV_per_atom": 83, "magnetic_order": "none"}, "run_times": {"this_property": ["Our DFT code, r²SCAN single point with Bader charges (9 atoms, 880 k-points): 31 s on 16 vCPUs (Intel Xeon)."]}}